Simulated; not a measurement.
{"step": "AlCl2F* → AlClF* + Cl*", "face": "D0₂₃-ZrAl₃(110)", "about": "Part of a network of reactions for the thermal atomic layer deposition of ZrAl3 on itself. The slab was cut from the crystal at rev-vdW-DF2's lattice (a = 4.007, c = 17.296 Å), and is 8.6 Å thick, with its lowest 57% of atoms held and Al outermost. In rev-vdW-DF2 it had the lowest surface energy of 26 endings of 5 low-index faces that aren't polar, each in its smallest cell, at chemical potentials midway between those of the film's equilibria with its two neighbouring solids. In rev-vdW-DF2's tests of this slab with Cl, CO and an adatom, a finer k-mesh than the energies' moved an energy of adsorption by up to 0.03 eV (1.9%), a wider cell (where the site was the same) by 0.01 eV (0.7%), and more held layers by 0.05 eV (3.6%), where the percentages are of those energies' mean size. The film is taken to be this form of the crystal, though it may grow in another, or be amorphous.", "method": "Plane-wave PAW DFT in our DFT code. rev-vdW-DF2 made the structures and vibrations, from starts that learned potentials proposed, and r²SCAN+rVV10, optB88-vdW and RPBE are single points on those structures. optB88-vdW is close kin to rev-vdW-DF2, so their agreement shows little, and RPBE has no dispersion, so it binds large fragments too weakly. A star marks what is adsorbed. Each fragment is alone in its cell on a clean face, where a film that grows is crowded and rough. Energies are electronic, with no zero-point energy unless they say so. The slab is Al66Zr18, with its lowest 48 atoms held, in a cell of 1.47 nm² by 25 Å, with a dipole correction. Its k-mesh is 2×2 shifted for structures and 3×3 shifted for energies, which are extrapolated from a Gaussian smearing of 0.2 eV. Each energy had a search for lower electronic states. rev-vdW-DF2's also tested for a magnet, and the other methods have spin only where it found one. Wavenumbers are with the slab held still, so by the reduced mass the stretch of a bond to one of its atoms is too low, by up to about half where that atom is much the lighter. Reactants and products are each at their lowest found, and apart, from runs that aren't among those timed here. Free molecules and solids were relaxed in rev-vdW-DF2 too, in cells and meshes of their own, and each method has one cutoff for them and the slab. Atoms count as bonded within 1.22 times the sum of their covalent radii plus 0.1 Å, and hollows of different stacking aren't told apart.", "search": "The learned potential PET-MAD began 18 scans and 40 guesses with the bonds half made, and refined the lowest, which it also tried at 24 other places. Another learned potential climbed from 32 copies of the lowest tops. DFT tried 2 of the lowest paths, and a lower one may exist. Moves between sites and conformers are taken to be faster than the step. One calculator jumped between all these structures, which is the likely cause of any warning on its trajectory's energy.", "known_errors": ["Against 15 barriers of small molecules on Ru, Rh, Ir and NiAl, derived from measurements (three are those of functionals that match molecular beams, one of them RPBE), the mean absolute error was 0.41 eV (46% of the mean size) in rev-vdW-DF2, 0.50 (55%) in r²SCAN+rVV10, 0.35 (39%) in optB88-vdW and 0.16 (18%) in RPBE. On average rev-vdW-DF2 put the 7 from the gas 0.56 eV (77%) too low, the 5 splittings on the surface 0.29 eV (31%) too low and the 3 recombinations 0.28 eV (22%) too high. In rev-vdW-DF2, 29 differences between them of over 0.2 eV (0.87 on average) were 58% off, and 86% had the right sign. So rev-vdW-DF2 missed our pass mark (0.2 eV and 25%, with differences under 50% off and 85% right in sign). RPBE met it. Trends between faces are barely tested. No measured case had a halogen, a precursor or a large ligand, or was on Mo or a silicide.", "In all 26 whole reactions that were checked against tabulated enthalpies (of metal halides, carbonyls and RuO₄), all four methods put the way from the gaseous precursor to the film too far uphill, by a mean 1.6 to 1.9 eV a molecule (47% to 57% of the mean size). Their spread doesn't show this error, and how it's shared among the steps is unknown.", "A random 162 steps were searched again on PET-MAD alone, about three times as hard and from another seed. In rev-vdW-DF2 its top was over 0.1 eV lower (about 14% of a typical barrier) in 24, and that much higher in 11. Only 10 of the lower ones were converged saddles that lead to the products, and those were at most 0.5 eV lower.", "As a test of the program alone, VASP made r²SCAN+rVV10 single points on the same structures for 1099 steps of smaller fragments without spin. Its barriers differed from our DFT code's by a mean 0.004 eV (0.6% of their mean size), and by at most 0.03."], "outcome": "The top is a saddle that was converged on DFT's forces, with a negative curvature along its mode. DFT relaxations from its two sides gave the structures before and after it. Those could stop at 0.05 eV/Å, so either may be a shelf and no true minimum.", "top_above_the_reactants_eV": {"rev-vdW-DF2": 0.21, "r²SCAN+rVV10": 0.25, "optB88-vdW": 0.21, "RPBE": 0.17, "range": "0.08 eV, 38% of their mean size (0.04 eV without RPBE)"}, "top_above_the_free_molecule_eV": {"rev-vdW-DF2": -2.1, "r²SCAN+rVV10": -2.22, "optB88-vdW": -2.09, "RPBE": -1.38, "range": "0.84 eV, 43% of their mean size (0.13 eV without RPBE)", "signs": "agree"}, "reaction_energy_eV": {"rev-vdW-DF2": 0.08, "r²SCAN+rVV10": 0.11, "optB88-vdW": 0.09, "RPBE": -0.02, "range": "0.13 eV, of values near zero (0.03 eV without RPBE)", "signs": "too near zero to tell"}, "rates": {"about": "By transition-state theory, at kT/h over the highest in free energy of the top and the two sides, with no tunnelling, diffusion or count of equivalent paths. Where two fragments meet, a constant is per site, and is to be multiplied by both coverages. The adsorbate's atoms vibrate harmonically on a rigid slab, with imaginary modes and those under 50 cm⁻¹ raised to that, which understates the entropy of what is loosely bound.", "°C": [200, 300, 400], "forward": {"rev-vdW-DF2_zero_point_change_to_the_top_eV": -0.01, "rev-vdW-DF2_prefactor_over_the_top_at_300_°C_per_s": "6.0e+12", "log10_rate_constant_per_s": {"rev-vdW-DF2": [10.7, 11.1, 11.3], "r²SCAN+rVV10": [10.3, 10.7, 11.0], "optB88-vdW": [10.7, 11.1, 11.3], "RPBE": [11.1, 11.4, 11.7], "range": [0.8, 0.7, 0.7], "range_without_RPBE": [0.4, 0.4, 0.3]}}, "backward": {"rev-vdW-DF2_zero_point_change_to_the_top_eV": 0.0, "rev-vdW-DF2_prefactor_over_the_top_at_300_°C_per_s": "2.9e+12", "log10_rate_constant_per_s": {"rev-vdW-DF2": [11.1, 11.3, 11.5], "r²SCAN+rVV10": [11.0, 11.3, 11.5], "optB88-vdW": [11.3, 11.5, 11.6], "RPBE": [10.5, 10.9, 11.1], "range": [0.8, 0.6, 0.5], "range_without_RPBE": [0.3, 0.2, 0.1]}}, "from_the_gas": {"about": "Of an ideal gas that is trapped at every collision, and then either leaves or takes this step, on 15 sites a nm².", "collisions_per_site_and_s_at_10_Pa": [7500.0, 6800.0, 6300.0], "log10_chance_per_collision": {"rev-vdW-DF2": [0.0, 0.0, 0.0], "r²SCAN+rVV10": [0.0, 0.0, 0.0], "optB88-vdW": [0.0, 0.0, 0.0], "RPBE": [0.0, 0.0, 0.0], "range": [0.0, 0.0, 0.0], "range_without_RPBE": [0.0, 0.0, 0.0]}}}, "in_rev-vdW-DF2": {"apart": {"AlCl2F*": "Al to 3 Al and 1 Zr; Cl to 1 Al (×2); F to 1 Al", "AlClF*": "Al to 4 Al and 1 Zr; F to 1 Al", "Cl*": "Cl to 2 Al"}, "along_the_path": {"before": {"eV_against_the_top_on_the_structures_mesh": -0.2, "parting_Al1–Cl2_Å": 2.33, "bonded": "Al to 4 Al and 1 Zr; Cl to 1 Al; F to 1 Al"}, "top": {"eV_against_the_top_on_the_structures_mesh": 0.0, "parting_Al1–Cl2_Å": 2.99, "bonded": "Al to 4 Al and 1 Zr; Cl to 1 Al; F to 1 Al"}, "after": {"eV_against_the_top_on_the_structures_mesh": -0.15, "parting_Al1–Cl2_Å": 3.7, "bonded": "Al to 4 Al and 1 Zr; Cl to 2 Al; F to 1 Al"}}, "at_the_top": {"bonds_to_the_slab_Å": {"Al1–Zr(s)": [2.76], "Al1–Al(s)": [2.81, 2.91, 3.01, 3.15], "Cl2–Al(s)": [2.27], "F4–Al(s)": [1.91]}, "own_bonds_Å": {"Al1–Cl3": 2.13, "Al1–F4": 1.83}, "bader_charge_e": -1.43, "bader_charges_e": {"Al1": 1.18, "Cl2": -0.83, "Cl3": -0.81, "F4": -0.97}, "work_function_eV": {"clean": 4.21, "with_it": 4.75}, "d_band_centre_of_the_bonded_atoms_when_clean_eV": 1.24, "largest_move_of_a_slab_atom_Å": 0.17, "wavenumbers_cm-1": "84i 52 59 73 102 143 175 198 256 314 475 513", "structure_Å": "Al1 0.00 0.00 1.26; Cl2 -2.87 -0.07 2.11; Cl3 0.59 1.02 3.03; F4 0.18 -1.79 1.63; Zr(s) -0.08 0.32 -1.48; Al(s) -0.58 2.83 -0.01; Al(s) -2.51 0.83 0.06; Al(s) 2.54 -0.21 -0.34; Al(s) 0.47 -2.37 -0.17"}}, "notes": ["No barrier was sought between the gas and its adsorbed state."], "run_times": ["a search for a fragment's poses with the learned potential PET-MAD (88 atoms): 420 s on 16 vCPUs (Intel Xeon).", "a search for a step's saddles with the learned potential PET-MAD (88 atoms): 379 s on 16 vCPUs (AMD EPYC).", "rev-vdW-DF2 search for a saddle and its ends in our DFT code, with the learned potential PET-MAD choosing the steps (88 atoms): 562 s on 16 vCPUs (AMD EPYC).", "rev-vdW-DF2 relaxation of a slab in our DFT code (84 atoms): 34 s on 16 vCPUs (Intel Xeon).", "rev-vdW-DF2 single point on a slab in our DFT code, with a search for lower electronic states, 3 runs (84 to 88 atoms): 63 to 272 s each on 16 vCPUs (AMD EPYC, Intel Xeon).", "r²SCAN+rVV10 single point on a slab in our DFT code, with a search for lower electronic states, 2 runs (84 to 88 atoms): 99 to 163 s each on 16 vCPUs (AMD EPYC, Intel Xeon).", "optB88-vdW single point on a slab in our DFT code, with a search for lower electronic states, 2 runs (84 to 88 atoms): 56 to 71 s each on 16 vCPUs (AMD EPYC, Intel Xeon).", "RPBE single point on a slab in our DFT code, with a search for lower electronic states, 2 runs (84 to 88 atoms): 31 to 119 s each on 16 vCPUs (AMD EPYC, Intel Xeon).", "searches for saddles and their ends with a learned potential, and not DFT (88 atoms): 28 s on one shared H100.", "rev-vdW-DF2 force constants of an adsorbate by finite differences in our DFT code (88 atoms): 216 s on 16 vCPUs (AMD EPYC)."]}